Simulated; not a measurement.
{"series": "Single impacts of O on a rearranged form of amorphous Si₃N₄ with NH₂ and NH, along the normal, aimed at a point 0.1 Å from the highest Si atom", "what_changes": "the impact's energy", "about": "These values are gathered from the members' own records, and the series may have further members that aren't given here. A pair of members is compared in the methods that have both. The methods disagree on it if two put it in opposite orders, each by more than any stated margin, and it's otherwise too close to tell if one is within that margin. Signs are counted likewise. A percentage is null where the mean size is within the margin. Agreement between methods doesn't show that they're right.", "quantities": [{"quantity": "the share of its energy that the projectile takes away, in %", "methods_and_checks": ["Each value is from one trajectory of a neutral atom into a slab at rest, by Born–Oppenheimer dynamics in VASP in the functional that is named. It hasn't been checked against measurements. The periodic cells are small, which can change what leaves and the damage. Such cells were tested against much larger ones with Ar, on a learned potential. Where either cell lost an atom off its top, both lost as many in about 70%. The counts of broken bonds differed by 28% of their mean. Bonds are judged by distance."], "members": [{"member": "5 eV", "note": "In r²SCAN: The O stays, and once relaxed lies 0.4 Å beneath the host's top, bonded to 1 Si and 1 H (0.97 to 1.65 Å). Nothing leaves within 238 fs. Once relaxed, atoms of the slab that have moved by over 1 Å: 2 N and 5 H (the deepest began 2.6 Å beneath the host's top). The furthest move is 1.89 Å. Bonds between its remaining atoms that are broken: 1 Si–N and 1 N–H. New ones: none. Its own record lists a doubt.", "r²SCAN": 0.0}, {"member": "25 eV", "note": "In r²SCAN: The O stays, and once relaxed lies 1.4 Å beneath the host's top, bonded to 1 N (1.30 Å). Knocked off the top: H. Once relaxed, atoms of the slab that have moved by over 1 Å: 2 N and 8 H (the deepest began 3.8 Å beneath the host's top), of which 3 took a like atom's place (3 with no change of bonds, as when a group turns). The furthest move is 2.58 Å. Bonds between its remaining atoms that are broken: 1 Si–N. New ones: none. Its own record lists a doubt.", "r²SCAN": 0.0}]}, {"quantity": "the projectile's greatest depth beneath the host's highest atom, in Å", "methods_and_checks": ["Each value is from one trajectory of a neutral atom into a slab at rest, by Born–Oppenheimer dynamics in VASP in the functional that is named. It hasn't been checked against measurements."], "members": [{"member": "5 eV", "note": "Its own record lists a doubt.", "r²SCAN": 0.33}, {"member": "25 eV", "note": "Its own record lists a doubt.", "r²SCAN": 2.03}]}, {"quantity": "the greatest kinetic energy of any of the slab's atoms, in eV", "methods_and_checks": ["Each value is from one trajectory of a neutral atom into a slab at rest, by Born–Oppenheimer dynamics in VASP in the functional that is named. It hasn't been checked against measurements."], "members": [{"member": "5 eV", "note": "Its own record lists a doubt.", "r²SCAN": 2.12}, {"member": "25 eV", "note": "Its own record lists a doubt.", "r²SCAN": 8.41}]}, {"quantity": "the potential energy at the step with the greatest force on the projectile, in eV", "methods_and_checks": ["Single points in VASP on structures from one r²SCAN trajectory for each member, counted from the slab at rest and the projectile far away. All the methods share those structures, and what an impact leaves is partly chance, so their agreement doesn't make a jump between members a trend. No such energy has been checked against a measurement."], "members": [{"member": "5 eV", "note": "Its own record lists a doubt.", "r²SCAN": 2.07, "r²SCAN+rVV10": 1.98, "PBEsol": 1.63, "RPBE": 1.95}, {"member": "25 eV", "note": "Its own record lists a doubt.", "r²SCAN": 4.8, "r²SCAN+rVV10": 4.74, "PBEsol": 3.79, "RPBE": 4.79}], "agreement": {"margin": 0.2, "all methods": {"on_each_member's_sign": {"agree": 2, "disagree": 0}, "on_each_pair's_order": {"agree": 1, "disagree": 0}}, "r²SCAN+rVV10 against r²SCAN": {"on_each_member's_sign": {"agree": 2, "disagree": 0}, "on_each_pair's_order": {"agree": 1, "disagree": 0}, "mean_difference": -0.075, "mean_absolute_difference_as_percent_of_the_mean_size": 2.2, "mean_absolute_difference_in_changes_between_members_as_percent_of_their_mean_size": 1.1}, "PBEsol against r²SCAN": {"on_each_member's_sign": {"agree": 2, "disagree": 0}, "on_each_pair's_order": {"agree": 1, "disagree": 0}, "mean_difference": -0.725, "mean_absolute_difference_as_percent_of_the_mean_size": 21.1, "mean_absolute_difference_in_changes_between_members_as_percent_of_their_mean_size": 20.9}, "RPBE against r²SCAN": {"on_each_member's_sign": {"agree": 2, "disagree": 0}, "on_each_pair's_order": {"agree": 1, "disagree": 0}, "mean_difference": -0.065, "mean_absolute_difference_as_percent_of_the_mean_size": 1.9, "mean_absolute_difference_in_changes_between_members_as_percent_of_their_mean_size": 4.0}}}, {"quantity": "the lasting energy of the relaxed slab and of all that left it, in eV", "methods_and_checks": ["Single points in VASP on structures from one r²SCAN trajectory for each member, counted from the slab at rest and the projectile far away. All the methods share those structures, and what an impact leaves is partly chance, so their agreement doesn't make a jump between members a trend. No such energy has been checked against a measurement. The periodic cells are small, which can change what leaves and the damage. Such cells were tested against much larger ones with Ar, on a learned potential. Where either cell lost an atom off its top, both lost as many in about 70%. The counts of broken bonds differed by 28% of their mean. Bonds are judged by distance."], "members": [{"member": "5 eV", "note": "Its own record lists a doubt.", "r²SCAN": -2.31, "r²SCAN+rVV10": -2.4, "PBEsol": -2.35, "RPBE": -2.06}, {"member": "25 eV", "note": "Its own record lists a doubt.", "r²SCAN": 2.1, "r²SCAN+rVV10": 2.06, "PBEsol": 1.5, "RPBE": 1.67}], "agreement": {"margin": 0.3, "all methods": {"on_each_member's_sign": {"agree": 2, "disagree": 0}, "on_each_pair's_order": {"agree": 1, "disagree": 0}}, "r²SCAN+rVV10 against r²SCAN": {"on_each_member's_sign": {"agree": 2, "disagree": 0}, "on_each_pair's_order": {"agree": 1, "disagree": 0}, "mean_difference": -0.065, "mean_absolute_difference_as_percent_of_the_mean_size": 2.9, "mean_absolute_difference_in_changes_between_members_as_percent_of_their_mean_size": 1.1}, "PBEsol against r²SCAN": {"on_each_member's_sign": {"agree": 2, "disagree": 0}, "on_each_pair's_order": {"agree": 1, "disagree": 0}, "mean_difference": -0.32, "mean_absolute_difference_as_percent_of_the_mean_size": 14.5, "mean_absolute_difference_in_changes_between_members_as_percent_of_their_mean_size": 12.7}, "RPBE against r²SCAN": {"on_each_member's_sign": {"agree": 2, "disagree": 0}, "on_each_pair's_order": {"agree": 1, "disagree": 0}, "mean_difference": -0.09, "mean_absolute_difference_as_percent_of_the_mean_size": 15.4, "mean_absolute_difference_in_changes_between_members_as_percent_of_their_mean_size": 15.4}}}]}